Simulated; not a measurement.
{"step": "PtF* → Pt* + F*", "face": "Pt(111)", "about": "Part of a network of reactions for the thermal atomic layer deposition of Pt on itself. The slab was cut from the crystal at rev-vdW-DF2's lattice (a = 3.954 Å), and is 6.8 Å thick, with its lowest 50% of atoms held. In rev-vdW-DF2's tests of this slab with Cl, CO and an adatom, a finer k-mesh than the energies' moved an energy of adsorption by up to 0.02 eV (1.5%), a wider cell (where the site was the same) by 0.03 eV (1.7%), and more held layers by 0.04 eV (2.7%), where the percentages are of those energies' mean size.", "method": "Plane-wave PAW DFT in our DFT code. rev-vdW-DF2 made the structures and vibrations, from starts that learned potentials proposed, and r²SCAN+rVV10, optB88-vdW and RPBE are single points on those structures. optB88-vdW is close kin to rev-vdW-DF2, so their agreement shows little, and RPBE has no dispersion, so it binds large fragments too weakly. A star marks what is adsorbed. Each fragment is alone in its cell on a clean face, where a film that grows is crowded and rough. Energies are electronic, with no zero-point energy unless they say so. The slab is Pt76, with its lowest 38 atoms held, in a cell of 1.29 nm² by 25 Å, with a dipole correction. Its k-mesh is 2×2 shifted for structures and 3×3 shifted for energies, which are extrapolated from a Gaussian smearing of 0.2 eV. Each energy had a search for lower electronic states. rev-vdW-DF2's also tested for a magnet, and the other methods have spin only where it found one. Wavenumbers are with the slab held still, so by the reduced mass the stretch of a bond to one of its atoms is too low, by up to about half where that atom is much the lighter. Reactants and products are each at their lowest found, and apart, from runs that aren't among those timed here. Atoms count as bonded within 1.22 times the sum of their covalent radii plus 0.1 Å, and hollows of different stacking aren't told apart.", "search": "The learned potential PET-MAD began 18 scans and 40 guesses with the bonds half made, and refined the lowest, which it also tried at 24 other places. Another learned potential climbed from 32 copies of the lowest tops. DFT tried 3 of the lowest paths, and a lower one may exist. Moves between sites and conformers are taken to be faster than the step. One calculator jumped between all these structures, which is the likely cause of any warning on its trajectory's energy.", "known_errors": ["Against 15 barriers of small molecules on Ru, Rh, Ir and NiAl, derived from measurements (three are those of functionals that match molecular beams, one of them RPBE), the mean absolute error was 0.41 eV (46% of the mean size) in rev-vdW-DF2, 0.50 (55%) in r²SCAN+rVV10, 0.35 (39%) in optB88-vdW and 0.16 (18%) in RPBE. On average rev-vdW-DF2 put the 7 from the gas 0.56 eV (77%) too low, the 5 splittings on the surface 0.29 eV (31%) too low and the 3 recombinations 0.28 eV (22%) too high. In rev-vdW-DF2, 29 differences between them of over 0.2 eV (0.87 on average) were 58% off, and 86% had the right sign. So rev-vdW-DF2 missed our pass mark (0.2 eV and 25%, with differences under 50% off and 85% right in sign). RPBE met it. Trends between faces are barely tested. No measured case had a halogen, a precursor or a large ligand, or was on Mo or a silicide.", "In all 26 whole reactions that were checked against tabulated enthalpies (of metal halides, carbonyls and RuO₄), all four methods put the way from the gaseous precursor to the film too far uphill, by a mean 1.6 to 1.9 eV a molecule (47% to 57% of the mean size). Their spread doesn't show this error, and how it's shared among the steps is unknown.", "A random 162 steps were searched again on PET-MAD alone, about three times as hard and from another seed. In rev-vdW-DF2 its top was over 0.1 eV lower (about 14% of a typical barrier) in 24, and that much higher in 11. Only 10 of the lower ones were converged saddles that lead to the products, and those were at most 0.5 eV lower.", "As a test of the program alone, VASP made r²SCAN+rVV10 single points on the same structures for 1099 steps of smaller fragments without spin. Its barriers differed from our DFT code's by a mean 0.004 eV (0.6% of their mean size), and by at most 0.03."], "outcome": "The top is a saddle that was converged on DFT's forces, with a negative curvature along its mode. DFT relaxations from its two sides gave the structures before and after it. Those could stop at 0.05 eV/Å, so either may be a shelf and no true minimum.", "top_above_the_reactants_eV": {"rev-vdW-DF2": 1.09, "r²SCAN+rVV10": 0.95, "optB88-vdW": 1.08, "RPBE": 1.33, "range": "0.38 eV, 34% of their mean size (0.14 eV without RPBE)"}, "reaction_energy_eV": {"rev-vdW-DF2": 0.92, "r²SCAN+rVV10": 0.82, "optB88-vdW": 0.91, "RPBE": 1.07, "range": "0.25 eV, 27% of their mean size (0.10 eV without RPBE)", "signs": "agree"}, "rates": {"about": "By transition-state theory, at kT/h over the highest in free energy of the top and the two sides, with no tunnelling, diffusion or count of equivalent paths. Where two fragments meet, a constant is per site, and is to be multiplied by both coverages. The adsorbate's atoms vibrate harmonically on a rigid slab, with imaginary modes and those under 50 cm⁻¹ raised to that, which understates the entropy of what is loosely bound.", "°C": [200, 300, 400], "forward": {"rev-vdW-DF2_zero_point_change_to_the_top_eV": -0.02, "rev-vdW-DF2_prefactor_over_the_top_at_300_°C_per_s": "1.6e+12", "log10_rate_constant_per_s": {"rev-vdW-DF2": [0.8, 2.8, 4.2], "r²SCAN+rVV10": [2.2, 4.0, 5.2], "optB88-vdW": [0.9, 2.9, 4.3], "RPBE": [-1.8, 0.7, 2.4], "range": [4.0, 3.3, 2.8], "range_without_RPBE": [1.4, 1.2, 1.0]}}, "backward": {"rev-vdW-DF2_zero_point_change_to_the_top_eV": -0.01, "rev-vdW-DF2_prefactor_over_the_top_at_300_°C_per_s": "2.5e+12", "log10_rate_constant_per_s": {"rev-vdW-DF2": [10.7, 11.0, 11.2], "r²SCAN+rVV10": [11.1, 11.4, 11.5], "optB88-vdW": [10.7, 11.0, 11.2], "RPBE": [9.8, 10.3, 10.6], "range": [1.3, 1.1, 0.9], "range_without_RPBE": [0.4, 0.4, 0.3]}}}, "in_rev-vdW-DF2": {"apart": {"PtF*": "Pt to 3 Pt", "Pt*": "Pt to 3 Pt", "F*": "F to 1 Pt"}, "along_the_path": {"before": {"eV_against_the_top_on_the_structures_mesh": -1.1, "parting_Pt1–F2_Å": 1.9, "bonded": "Pt to 3 Pt"}, "top": {"eV_against_the_top_on_the_structures_mesh": 0.0, "parting_Pt1–F2_Å": 4.72, "bonded": "Pt to 3 Pt; F to 2 Pt"}, "after": {"eV_against_the_top_on_the_structures_mesh": -0.17, "parting_Pt1–F2_Å": 5.79, "bonded": "Pt to 3 Pt; F to 1 Pt"}}, "at_the_top": {"bonds_to_the_slab_Å": {"Pt1–Pt(s)": [2.55, 2.56, 2.56], "F2–Pt(s)": [2.14, 2.36]}, "bader_charge_e": -0.59, "bader_charges_e": {"Pt1": -0.02, "F2": -0.57}, "work_function_eV": {"clean": 5.95, "with_it": 5.81}, "d_band_centre_of_the_bonded_atoms_when_clean_eV": -2.18, "largest_move_of_a_slab_atom_Å": 0.19, "wavenumbers_cm-1": "32i 81 85 101 138 333", "structure_Å": "Pt1 0.00 0.00 1.88; F2 3.26 -3.41 1.68; Pt(s) -0.73 -1.61 0.03; Pt(s) -1.04 1.41 0.01; Pt(s) 1.75 0.25 0.03; Pt(s) 4.56 -3.65 0.01; Pt(s) 1.88 -2.52 -0.02"}}, "run_times": ["a search for a fragment's poses with the learned potential PET-MAD (78 atoms): 123 s on 16 vCPUs (Intel Xeon).", "a search for a step's saddles with the learned potential PET-MAD (78 atoms): 720 s on 16 vCPUs (AMD EPYC).", "rev-vdW-DF2 search for a saddle and its ends in our DFT code, with the learned potential PET-MAD choosing the steps (78 atoms): 1,351 s on 16 vCPUs (AMD EPYC).", "rev-vdW-DF2 relaxation of a slab in our DFT code (76 atoms): 85 s on 16 vCPUs (Intel Xeon).", "rev-vdW-DF2 single point on a slab in our DFT code, with a search for lower electronic states, 3 runs (76 to 78 atoms): 26 to 701 s each on 16 vCPUs (AMD EPYC).", "r²SCAN+rVV10 single point on a slab in our DFT code, with a search for lower electronic states, 2 runs (76 to 78 atoms): 201 to 214 s each on 16 vCPUs (AMD EPYC).", "optB88-vdW single point on a slab in our DFT code, with a search for lower electronic states, 2 runs (76 to 78 atoms): 68 to 106 s each on 16 vCPUs (AMD EPYC).", "RPBE single point on a slab in our DFT code, with a search for lower electronic states, 2 runs (76 to 78 atoms): 43 to 88 s each on 16 vCPUs (AMD EPYC, Intel Xeon).", "searches for saddles and their ends with a learned potential, and not DFT (78 atoms): 14 s on one shared H100.", "rev-vdW-DF2 force constants of an adsorbate by finite differences in our DFT code (78 atoms): 426 s on 16 vCPUs (Intel Xeon)."]}